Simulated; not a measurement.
{"series": "3.83 guests per nm² at the asymmetric 35.4° boundary (1 -4 1)/(-11 -4 5) (Σ27) of NiAl (CsCl type)", "what_changes": "the guest", "about": "These values are gathered from the members' own records, and the series may have further members that aren't given here. A pair of members is compared in the methods that have both. The methods disagree on it if two put it in opposite orders, each by more than any stated margin, and it's otherwise too close to tell if one is within that margin. Signs are counted likewise. A percentage is null where the mean size is within the margin. Agreement between methods doesn't show that they're right.", "quantities": [{"quantity": "the added specific resistance at 300 K, in fΩ m²", "methods_and_checks": ["Plane-wave DFT, of one flat boundary in a small repeat, which r²SCAN relaxed from learned potentials' proposals. Clean, it has about 0.7 fΩ m² in r²SCAN. A resistance is from the Landauer transmission, and leaves out the perfect crystals' ballistic one. We found no usable measurement of what a known amount of an impurity adds to a boundary's resistance. On elemental metals' clean boundaries this method missed its lab check, as in earlier studies, since real polycrystals resisted up to several times as much. These energies haven't been compared with measurements."], "members": [{"member": "Al in place of Ni", "note": "The added resistance includes any change of the host's own form, which wasn't told apart from the guests' effect.", "r²SCAN": 0.232, "PBEsol": 0.212, "LAK": 0.243}, {"member": "Ni in place of Al", "note": "The added resistance includes any change of the host's own form, which wasn't told apart from the guests' effect.", "r²SCAN": 0.143, "PBEsol": 0.137, "LAK": 0.158}], "agreement": {"margin": 0.01, "all methods": {"on_each_member's_sign": {"agree": 2, "disagree": 0}, "on_each_pair's_order": {"agree": 1, "disagree": 0}}, "PBEsol against r²SCAN": {"on_each_member's_sign": {"agree": 2, "disagree": 0}, "on_each_pair's_order": {"agree": 1, "disagree": 0}, "mean_difference": -0.013, "mean_absolute_difference_as_percent_of_the_mean_size": 6.9, "mean_absolute_difference_in_changes_between_members_as_percent_of_their_mean_size": 15.7}, "LAK against r²SCAN": {"on_each_member's_sign": {"agree": 2, "disagree": 0}, "on_each_pair's_order": {"agree": 1, "disagree": 0}, "mean_difference": 0.013, "mean_absolute_difference_as_percent_of_the_mean_size": 6.9, "mean_absolute_difference_in_changes_between_members_as_percent_of_their_mean_size": 4.5}}}, {"quantity": "the segregation energy from the bulk, in eV for each guest, which favours the boundary if negative", "methods_and_checks": ["Plane-wave DFT, of one flat boundary in a small repeat, which r²SCAN relaxed from learned potentials' proposals. Clean, it has about 0.7 fΩ m² in r²SCAN. A resistance is from the Landauer transmission, and leaves out the perfect crystals' ballistic one. We found no usable measurement of what a known amount of an impurity adds to a boundary's resistance. On elemental metals' clean boundaries this method missed its lab check, as in earlier studies, since real polycrystals resisted up to several times as much. These energies haven't been compared with measurements."], "members": [{"member": "Al in place of Ni", "note": "The added resistance includes any change of the host's own form, which wasn't told apart from the guests' effect.", "r²SCAN": -1.43, "PBEsol": -1.45, "RPBE": -1.31}, {"member": "Ni in place of Al", "note": "The added resistance includes any change of the host's own form, which wasn't told apart from the guests' effect.", "r²SCAN": -0.61, "PBEsol": -0.6, "RPBE": -0.55}], "agreement": {"margin": 0.1, "all methods": {"on_each_member's_sign": {"agree": 2, "disagree": 0}, "on_each_pair's_order": {"agree": 1, "disagree": 0}}, "PBEsol against r²SCAN": {"on_each_member's_sign": {"agree": 2, "disagree": 0}, "on_each_pair's_order": {"agree": 1, "disagree": 0}, "mean_difference": -0.005, "mean_absolute_difference_as_percent_of_the_mean_size": 1.5, "mean_absolute_difference_in_changes_between_members_as_percent_of_their_mean_size": 3.7}, "RPBE against r²SCAN": {"on_each_member's_sign": {"agree": 2, "disagree": 0}, "on_each_pair's_order": {"agree": 1, "disagree": 0}, "mean_difference": 0.09, "mean_absolute_difference_as_percent_of_the_mean_size": 8.8, "mean_absolute_difference_in_changes_between_members_as_percent_of_their_mean_size": 7.3}}}]}